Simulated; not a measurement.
{"formula": "KAlAs2O7", "space_group": "P-1", "property": "lattice thermal conductivity", "of": {"temperature_K": 300}, "method": {"name": "the phonons' Boltzmann equation with three-phonon, four-phonon and isotope scattering, and wave-like tunnelling between branches, on forces from r²SCAN", "program": "The DFT code, phono3py 4.13 and FourPhonon 1.3, with our own scripts for the force constants", "known_error": "In our test of r²SCAN near 300 K on 44 crystals that are bonded in three dimensions, it lay typically 13% above single crystals' measured values and 50% above polycrystals', and one in ten was off by a factor of 2."}, "notes": ["The conductivity is a mean over directions, for the perfect lattice as it is at 0 K, whether or not that survives to this temperature.", "The force constants were fitted to the forces in 142 randomly displaced supercells, with Born charges found by perturbation theory with r²SCAN.", "The strongest bonds set the cubic forces' share, which says little of a loosely held atom.", "The carriers' medians are weighted by the heat that each mode carries, and that of the free path needn't be the product of the other two. These medians follow whichever modes still carry the heat, so more scattering can raise them.", "Branches are counted from the lowest at each wavevector.", "The phonons' mesh has 343 wavevectors, and a listed mode's share of the heat is that of all its equivalent wavevectors together. The modes nearest Γ also stand for the longer waves that the mesh misses, so their shares, and those of the lowest frequencies, depend on the mesh. The four-phonon rates are sampled at random, so the lifetime and share of a mode that is scattered mostly that way can be far off.", "Tunnelling between branches is in the conductivity, and is left out of the shares of the heat and of the medians.", "An element's sites are numbered in the order in which the structure lists them.", "Wavevectors q are in the reciprocal axes of the conventional cell.", "The remaining notes are on the crystal's structure and ground state.", "The gap in r²SCAN is typically 20 to 30% too narrow, by our tests."], "values": {"conductivity_W_per_m_K": 2.1, "conductivity_by_axis_W_per_m_K": {"a": 2.1, "b": 2.2, "c": 2.0}, "principal_conductivities_W_per_m_K": [1.8, 2.1, 2.3], "isotopically_pure_conductivity_W_per_m_K": 2.1, "conductivity_in_100_nm_grains_W_per_m_K": 1.9, "conductivity_by_axis_within_one_100_nm_grain_W_per_m_K": {"a": 1.9, "b": 2.1, "c": 1.8}, "frequency_below_which_heat_is_carried_in_100_nm_grains_cm-1": {"50%": 112, "90%": 396}, "percent_of_heat_by_the_lowest_three_branches_in_100_nm_grains": 27, "lattice_thermal_diffusivity_mm2_per_s": 0.94, "isochoric_heat_capacity_MJ_per_m3_K": 2.2, "heat_carriers": {"median_free_path_nm": 3.0, "median_speed_km_per_s": 2.1, "median_lifetime_ps": 1.7, "percent_of_heat_capacity_that_carries_half_the_heat": 4.5}, "frequency_below_which_heat_is_carried_cm-1": {"50%": 96, "90%": 383}, "percent_of_heat_by_frequency_cm-1": {"0 to 50": 24, "50 to 100": 27, "100 to 150": 13, "150 to 200": 8, "200 to 250": 6, "250 to 300": 6, "300 to 350": 4, "350 to 400": 4, "400 to 450": 3, "450 to 500": 1, "over 500": 4}, "percent_of_heat_by_branch": {"1": 6, "2": 15, "3": 9, "4": 16, "5": 5, "6": 3, "7 to 66": 47}, "modes_that_carry_the_most_heat": [{"branch": 4, "at": "q = (0, 1/7, 0)", "equivalent_wavevectors": 2, "frequency_cm-1": 52, "speed_km_per_s": 6.5, "lifetime_ps": 7.7, "percent_of_heat": 3.2}, {"branch": 4, "at": "q = (1/7, 0, 0)", "equivalent_wavevectors": 2, "frequency_cm-1": 48, "speed_km_per_s": 5.4, "lifetime_ps": 8.7, "percent_of_heat": 2.5}, {"branch": 1, "at": "q = (0, 0, 1/7)", "equivalent_wavevectors": 2, "frequency_cm-1": 18, "speed_km_per_s": 3.1, "lifetime_ps": 34, "percent_of_heat": 2.4}, {"branch": 2, "at": "q = (0, 0, 1/7)", "equivalent_wavevectors": 2, "frequency_cm-1": 20, "speed_km_per_s": 3.2, "lifetime_ps": 30, "percent_of_heat": 2.2}, {"branch": 4, "at": "q = (1/7, 0, −1/7)", "equivalent_wavevectors": 2, "frequency_cm-1": 50, "speed_km_per_s": 5.0, "lifetime_ps": 5.5, "percent_of_heat": 1.3}, {"branch": 3, "at": "q = (0, 0, 1/7)", "equivalent_wavevectors": 2, "frequency_cm-1": 34, "speed_km_per_s": 5.3, "lifetime_ps": 4.8, "percent_of_heat": 1.0}, {"branch": 4, "at": "q = (−1/7, 1/7, 1/7)", "equivalent_wavevectors": 2, "frequency_cm-1": 70, "speed_km_per_s": 5.2, "lifetime_ps": 4.3, "percent_of_heat": 1.0}, {"branch": 2, "at": "q = (1/7, 0, −1/7)", "equivalent_wavevectors": 2, "frequency_cm-1": 33, "speed_km_per_s": 4.1, "lifetime_ps": 5.8, "percent_of_heat": 0.9}], "heat_capacity_weighted_anharmonic_linewidth_percent_of_frequency": 2.9, "cubic_forces_at_classical_thermal_displacements_percent_of_harmonic": 14, "four_phonon_percent_of_heat_carrying_phonons_scattering": 16, "tunnelling_percent_of_conductivity": 23}, "structure": {"cell": {"a": 6.21, "b": 6.3, "c": 8.142, "alpha": 96.43, "beta": 104.74, "gamma": 102.87}, "sites": [["K", "1a", 0, 0, 0], ["K", "1b", 0, 0, 0.5], ["Al", "2i", 0.3763, 0.692, 0.2259], ["As", "2i", 0.173, 0.4678, 0.8109], ["As", "2i", 0.4872, 0.2459, 0.3357], ["O", "2i", 0.0955, 0.6909, 0.2775], ["O", "2i", 0.2153, 0.6503, 0.9865], ["O", "2i", 0.2235, 0.6282, 0.6512], ["O", "2i", 0.3191, 0.3825, 0.2198], ["O", "2i", 0.3371, 0.2898, 0.8212], ["O", "2i", 0.4216, 0.9947, 0.2203], ["O", "2i", 0.4564, 0.2468, 0.5328]], "relaxed_in": "r²SCAN", "starting_structure": "a measured one from the Crystallography Open Database"}, "ground_state": {"method": "r²SCAN", "program": "dft", "energy_above_hull_meV_per_atom": 0, "magnetic_order": "none"}, "notes_on_the_results": {"notes": ["The direction of the lowest principal value lies 28° from the normal to a and b.", "The conductivity would be 21% higher without four-phonon scattering, and unchanged in the relaxation-time approximation.", "Our own correction for the longest sound waves, which phono3py's mesh samples poorly, gives 7% of the conductivity.", "The grains' walls are taken to scatter every phonon. The conductivity in grains includes 0.48 W/(m K) of tunnelling, which was calculated again with the walls' scattering added to the modes' widths. The values by axis within one grain include tunnelling.", "Tunnelling isn't calculated again for the mean values without four-phonon scattering and with one isotope of each element, but is held at 0.48 W/(m K).", "By the fitted force constants, the lowest optical mode at Γ is 30 cm⁻¹, with 92% of its kinetic energy on K (58% on K2 and 33% on K1); and the lowest mode of the waves that double the cell, at q = (1/2, 1/2, 0), is 23 cm⁻¹, with 85% of its kinetic energy on K (47% on K2 and 38% on K1). Under 40 cm⁻¹ the fit can be off by tens of cm⁻¹, and can hide a weak instability. A mode can be low because its atoms are heavy, so these shares needn't show which atom is held most loosely.", "A separate calculation of its harmonic spectrum, by frozen waves, found no imaginary mode at its own wavevectors."]}, "run_times": {"this_property": ["Drawing of randomly displaced supercells: 3 s on 4 vCPUs (AMD EPYC).", "r²SCAN single point, 114 runs: from 8 s (110 atoms, 2 k-points) to 34 s (110 atoms, 2×2×2 k-mesh) on 16 vCPUs (AMD EPYC), summing to 26 min.", "r²SCAN single point, 32 runs (66 atoms, 4 k-points): 13 to 24 s each on 4 vCPUs (AMD EPYC), summing to 7.8 min.", "r²SCAN DFPT permittivity and Born charges with their ground state (22 atoms, 40 k-points, further k-points of its own for the field's response): 24 s on 16 vCPUs (AMD EPYC).", "phono3py and FourPhonon, phonon Boltzmann transport with three-phonon scattering and randomly sampled four-phonon processes, after a fit of force constants to given forces (22 atoms, 343 three-phonon q-points): 19 min on 16 vCPUs (AMD EPYC).", "Together these used 13 vCPU-hours."]}}